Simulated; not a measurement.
{"formula": "Cs2BaPaSe4", "space_group": "P2/m", "property": "magnetic ground state among collinear orders", "method": {"name": "r²SCAN+rVV10", "program": "dft", "known_error": "On compounds of Ce, Yb and the actinides in our tests, it told rightly whether a magnet has a net moment or is an antiferromagnet in 29 of 41, and gave moments to 30 of 43 that have no magnetic order. Its competing phases and elements may have used any of our builds. Put on one zero, their energies agreed within 0.13 meV per atom in nine of ten, but about one magnetic run in fifty ended in another state."}, "notes": ["The moments are spins alone, and a site's is that within a sphere whose radius is about 0.4 of its atom's shortest bond.", "The values with spin–orbit coupling rest on a further run, with no atom moved and the spins started along c. All the others leave it out.", "Few compounds of Pa have been made, so a missing competing phase is likelier than usual.", "A partly filled 5f shell has several states in r²SCAN, and a calculation can end in one that is up to 0.1 eV per atom above the lowest, with another gap and another ranking of the magnetic orders.", "The moments on protactinium are the spins alone, without the orbital moment, which opposes the spin and is usually as large or larger. The real moments on protactinium, and their order, may be quite different, or they may vanish.", "r²SCAN puts the filled 5f levels of protactinium too high and the empty ones too low, so the real gap may be much wider than r²SCAN's.", "With spin–orbit coupling a gap in r²SCAN+rVV10 is usually too narrow, so it needn't be nearer the real one than the gap without."], "caution": "Some of these results are doubtful; see the notes after them.", "values": {"magnetic_order": "antiferromagnetic", "kind_of_order_is_decided_in_this_method": false, "net_moment_μB_per_formula_unit": 0.0, "site_moments_μB": {"Pa": [0.98, -0.98]}, "with_spin_orbit": {"sizes_of_spin_moments_μB": {"Pa": 0.9}}, "without_it_on_the_same_k_points": {"sizes_of_spin_moments_μB": {"Pa": 0.98}}, "list_of_orders": [{"order": "the ground state's order (spins opposed in all of the Pa–Pa pairs at 4.47 Å, none at 7.94 Å and none at 8.68 Å)", "energy_meV_per_magnetic_atom": -0.9}, {"order": "spins opposed in all of the Pa–Pa pairs at 4.47 Å, none at 7.94 Å and all at 8.68 Å", "energy_meV_per_magnetic_atom": -0.9}, {"order": "spins opposed in all of the Pa–Pa pairs at 4.47 Å, all at 7.94 Å and none at 8.68 Å", "energy_meV_per_magnetic_atom": -0.5}, {"order": "spins opposed in all of the Pa–Pa pairs at 4.47 Å, all at 7.94 Å and all at 8.68 Å", "energy_meV_per_magnetic_atom": -0.5}, {"order": "parallel spins", "energy_meV_per_magnetic_atom": 0}]}, "structure": {"cell": {"a": 7.944, "b": 4.472, "c": 8.675, "beta": 107.16}, "sites": [["Cs", "1a", 0, 0, 0], ["Cs", "1e", 0.5, 0.5, 0], ["Ba", "1f", 0, 0.5, 0.5], ["Pa", "1g", 0.5, 0, 0.5], ["Se", "2m", 0.2698, 0, 0.696], ["Se", "2n", 0.2969, 0.5, 0.3107]], "relaxed_in": "r²SCAN+rVV10", "starting_structure": "a calculated one from the Alexandria database"}, "ground_state": {"method": "r²SCAN+rVV10", "program": "dft", "energy_above_hull_meV_per_atom": 0}, "notes_on_the_results": {"notes": ["By their coarse meshes of k-points, the list's energies can be several meV off.", "The lowest orders that were compared lie within 1 meV per magnetic atom of each other, so in this method the crystal would order only below about 10 K, if at all, unless other pairs of spins couple more strongly.", "The magnetic order is undecided, since the lowest states are too close to rank with confidence. One of them has a net moment of 1.0 μB per formula unit, and the values are for another. Spins are opposed in all of the Pa–Pa pairs at 4.47 Å. The spins form alternating (010) layers, 4.5 Å apart.", "This is the lowest state found from nine collinear starts. The list's distances and energies, per Pa, are from rougher runs with fewer k-points, on the structure relaxed from parallel spins. With the full k-points, and relaxed only where that promised a gain, this state lies 0.9 meV per Pa below parallel spins. Relaxing this order promised next to no gain, so its structure is the one to which the parallel start relaxed. The gap depends on the order: in r²SCAN+rVV10 and on the same k-points, another state, with a net moment of 1.0 μB per formula unit, has a gap that is 0.13 eV narrower. The list leaves out further states, from −0.1 up."]}}